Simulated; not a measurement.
{"material": "amorphous Zr₀.₇Ti₀.₃O₁.₂₂N₀.₅₂ on monolayer WSe₂", "family": "amorphous insulators on monolayer channels", "design": {"channel": "WSe2", "host": "Zr", "guest": "Ti", "share": 0.3, "nitrogen": 0.3}, "what": "one periodic stack of amorphous Zr₀.₇Ti₀.₃O₁.₂₂N₀.₅₂ and monolayer WSe₂, with two interfaces", "formula": "Ti13W12Zr31H8N24O56Se24", "method": "A stack is periodic, with one perfect trigonal prismatic sheet of 12 formula units between the two faces of a film of the insulator. The film was melted and quenched alone by the learned potential PET-MAD, with every mass set to 25 u, and four hydrogens on each face, which extra anions balance (two H₂O in an oxide). Restraints kept it within 21 Å, the anions apart, and each hydrogen on an anion near its face. That potential, with D3's dispersion, laid the sheet on the film and set the stack's height. Then r²SCAN+rVV10 relaxed its atoms for up to about eight steps at Γ, and r²SCAN at one other k-point lined up the sheet and the film's middle by the potentials at their atoms. The insulator's edges are medians over 6 cells of the glass alone, which PET-MAD quenched and r²SCAN relaxed. They are from PBE0 with 1/ε∞ of exact exchange, in one snapshot of PET-MAD's zero-point and 300 K vibrations. The sheet is cut from the 2H crystal, as r²SCAN+rVV10 relaxes that. Its edges are the free sheet's in HSE06, each moved as spin–orbit coupling moves r²SCAN's. The code is our DFT code, but for the crystal, the spin–orbit shifts and the glass's ε∞, which are VASP's.", "check_against_measurements": {"summary": "This method failed its check, against 20 barriers for holes by photoemission on MoS₂ and WS₂ of one or more layers. A change of insulator was 1.31 eV off (root mean square), where 0.5 was allowed and predicting no change gives 1.28. The values were 1.0 eV off, and the worst, one each of TiO₂ and ZnO, 2.5 eV. Three changes of channel on silica were 0.95 eV off, against 0.57. Six conduction edges by internal photoemission were from 0.4 eV too low to 1.4 eV too high. These figures are from before hydrogen was tethered to the anions in the melt. The channel's gap, which the barrier for electrons subtracts, is unchecked, as are the density, the permittivity and the bonds.", "properties": {}}, "caveats": ["The barriers rest on the dipoles of the film's faces, which the potential and the assumed amount of hydrogen set, and the standard errors leave that out. The potential feels no long-range field, and nothing keeps a film unpolarised. So a stack's barriers are for the film's middle, between faces whose own can differ by 2 eV. An insulator that is grown on a sheet may meet it quite differently, and its screening of the sheet's gap isn't included.", "A stack has a gap if r²SCAN gives it over 0.3 eV at its one k-point. The others are averaged in, and the mean is unsound if they are the majority.", "By our own rule, a cell is partly crystallised if its cations' strongest Bragg peak is over half a perfect crystal's. Glassy ones have 0.15 to 0.4 of it, and some lie between.", "The hybrid's gaps of these glasses can miss those of real films by about 2 eV either way. Silica's is 9.9 eV against a measured 8.9 (Afanas'ev and Stesmans, 2000).", "The quick quench leaves defects in some films, such as molecules of water, or silicon with under four anions."], "this_stack": {"electron_barrier_ev": 0.37, "hole_barrier_ev": 1.58, "r2scan_gap_at_one_k_point_ev": 1.865}, "mean_of_all_stacks": {"electron_barrier_ev": 0.474, "hole_barrier_ev": 1.478, "percent_with_a_gap": 100.0}, "partly_crystallised": false, "strongest_bragg_peak_of_the_cations": 0.242, "closest_pair_across_without_hydrogen": {"atoms": "Se–O", "angstrom": 2.98}, "hydrogens_on_no_anion": 0, "oxygens_with_two_or_more_hydrogens": 0, "quench_ps": 15.0, "structure_from_learned_potential": {"lattice_angstrom": [[11.424, 0.0, 0.0], [-5.712, 9.894, 0.0], [0.0, 0.0, 25.69]], "sites_fractional": [["W", 0.1689, 0.6827, 0.0614], ["Se", 0.8364, 0.3503, 0.9974], ["Se", 0.8361, 0.3497, 0.1263], ["W", 0.3362, 0.0163, 0.0617], ["Se", 0.0028, 0.6832, 0.9966], ["Se", 0.0033, 0.6832, 0.1266], ["W", 0.1701, 0.1841, 0.0626], ["Se", 0.8363, 0.8491, 0.997], ["Se", 0.8369, 0.8503, 0.1267], ["W", 0.3374, 0.5183, 0.0632], ["Se", 0.0049, 0.1838, 0.9972], ["Se", 0.0028, 0.1832, 0.1269], ["W", 0.503, 0.8492, 0.0616], ["Se", 0.1715, 0.5165, 0.9977], ["Se", 0.1689, 0.5171, 0.127], ["W", 0.504, 0.3507, 0.0625], ["Se", 0.1695, 0.0177, 0.9978], ["Se", 0.1698, 0.016, 0.1266], ["W", 0.67, 0.6834, 0.0622], ["Se", 0.3375, 0.3527, 0.999], ["Se", 0.3369, 0.3503, 0.1276], ["W", 0.8374, 0.0163, 0.0616], ["Se", 0.5031, 0.6824, 0.9973], ["Se", 0.5044, 0.6853, 0.1273], ["W", 0.6697, 0.1835, 0.0615], ["Se", 0.3366, 0.8496, 0.9969], ["Se", 0.3351, 0.8489, 0.1255], ["W", 0.837, 0.5173, 0.0618], ["Se", 0.5025, 0.1838, 0.9971], ["Se", 0.5029, 0.1821, 0.1264], ["W", 0.0026, 0.8492, 0.0618], ["Se", 0.6698, 0.5167, 0.9973], ["Se", 0.6707, 0.5171, 0.1269], ["W", 0.0035, 0.35, 0.0621], ["Se", 0.6702, 0.0164, 0.9969], ["Se", 0.6706, 0.017, 0.1255], ["Zr", 0.8617, 0.1324, 0.3235], ["Zr", 0.3387, 0.8862, 0.8217], ["O", 0.2629, 0.4186, 0.694], ["O", 0.9965, 0.2009, 0.2675], ["O", 0.8344, 0.2784, 0.3567], ["N", 0.2974, 0.8853, 0.4191], ["N", 0.8097, 0.5164, 0.4202], ["O", 0.4522, 0.786, 0.8401], ["O", 0.8159, 0.1816, 0.5279], ["O", 0.7364, 0.0521, 0.7509], ["O", 0.4688, 0.0453, 0.6688], ["N", 0.7307, 0.574, 0.7435], ["N", 0.9165, 0.0564, 0.385], ["N", 0.6679, 0.3993, 0.5434], ["O", 0.5982, 0.58, 0.4475], ["Zr", 0.197, 0.2705, 0.7452], ["N", 0.6812, 0.9939, 0.4561], ["N", 0.2702, 0.6492, 0.6676], ["Ti", 0.557, 0.4933, 0.7822], ["O", 0.1566, 0.2573, 0.6105], ["Zr", 0.2686, 0.1191, 0.8384], ["O", 0.7268, 0.6633, 0.5473], ["Zr", 0.4909, 0.2119, 0.5227], ["O", 0.8222, 0.8439, 0.4615], ["Ti", 0.9287, 0.8941, 0.3896], ["Zr", 0.7977, 0.3206, 0.5698], ["Zr", 0.2002, 0.1862, 0.5339], ["O", 0.858, 0.8535, 0.8137], ["N", 0.5175, 0.8473, 0.5799], ["Zr", 0.5097, 0.001, 0.4218], ["Zr", 0.9023, 0.879, 0.5372], ["Zr", 0.1303, 0.6633, 0.7209], ["N", 0.0191, 0.3608, 0.8853], ["O", 0.6897, 0.9846, 0.2997], ["O", 0.5386, 0.1893, 0.4453], ["Zr", 0.6117, 0.5131, 0.5981], ["Zr", 0.9082, 0.0279, 0.7819], ["O", 0.9503, 0.4866, 0.733], ["Ti", 0.6777, 0.86, 0.6191], ["Ti", 0.8062, 0.7141, 0.6778], ["N", 0.643, 0.6916, 0.657], ["Zr", 0.4893, 0.9172, 0.3048], ["O", 0.471, 0.9436, 0.2296], ["O", 0.9481, 0.5961, 0.8481], ["N", 0.7959, 0.5646, 0.6432], ["O", 0.8262, 0.1036, 0.8396], ["Zr", 0.9975, 0.4677, 0.8219], ["N", 0.463, 0.5864, 0.7655], ["O", 0.7998, 0.0402, 0.6452], ["Ti", 0.3395, 0.5998, 0.8121], ["O", 0.6527, 0.557, 0.839], ["O", 0.9748, 0.3431, 0.4481], ["O", 0.0266, 0.7605, 0.7592], ["O", 0.9863, 0.7606, 0.5148], ["O", 0.9569, 0.92, 0.7113], ["O", 0.2993, 0.1333, 0.3616], ["Zr", 0.3825, 0.4839, 0.4603], ["O", 0.0674, 0.5546, 0.3738], ["Ti", 0.1376, 0.9264, 0.7242], ["N", 0.3953, 0.2823, 0.5738], ["Ti", 0.4456, 0.2525, 0.3981], ["Zr", 0.2637, 0.6873, 0.3954], ["Zr", 0.6372, 0.7897, 0.4315], ["N", 0.2473, 0.9438, 0.8743], ["Zr", 0.0031, 0.057, 0.6492], ["O", 0.7361, 0.745, 0.3715], ["O", 0.455, 0.9362, 0.4984], ["O", 0.6352, 0.2168, 0.7385], ["Zr", 0.1978, 0.4632, 0.622], ["O", 0.0182, 0.4035, 0.5875], ["Zr", 0.7613, 0.4269, 0.7006], ["O", 0.2661, 0.8204, 0.566], ["N", 0.2996, 0.0069, 0.7705], ["Ti", 0.9117, 0.4267, 0.3985], ["N", 0.2684, 0.7946, 0.3204], ["O", 0.4983, 0.0611, 0.3475], ["O", 0.3125, 0.5325, 0.4025], ["Zr", 0.4249, 0.1657, 0.7183], ["Zr", 0.2048, 0.934, 0.3589], ["O", 0.5334, 0.0528, 0.8294], ["Zr", 0.8519, 0.6756, 0.8092], ["N", 0.0102, 0.8751, 0.3288], ["O", 0.279, 0.0606, 0.5108], ["Ti", 0.6375, 0.0056, 0.53], ["O", 0.3359, 0.5209, 0.8733], ["Zr", 0.0959, 0.4787, 0.5092], ["N", 0.5434, 0.4049, 0.3617], ["O", 0.5225, 0.3477, 0.6743], ["O", 0.5952, 0.1383, 0.5624], ["Zr", 0.1904, 0.8583, 0.4884], ["O", 0.0774, 0.0201, 0.5808], ["O", 0.4742, 0.6937, 0.4833], ["Zr", 0.8926, 0.1325, 0.4571], ["Ti", 0.6965, 0.1502, 0.8019], ["O", 0.0078, 0.0824, 0.4984], ["O", 0.29, 0.2454, 0.893], ["N", 0.2193, 0.673, 0.7919], ["Ti", 0.3748, 0.7519, 0.5286], ["N", 0.4186, 0.5018, 0.6209], ["O", 0.2708, 0.578, 0.5586], ["O", 0.7633, 0.2793, 0.6487], ["O", 0.0801, 0.9051, 0.4254], ["O", 0.8037, 0.3238, 0.8185], ["O", 0.2053, 0.365, 0.5026], ["N", 0.2353, 0.142, 0.6916], ["O", 0.1707, 0.4109, 0.7976], ["O", 0.5469, 0.8603, 0.6767], ["O", 0.4051, 0.295, 0.7816], ["O", 0.9209, 0.4861, 0.5199], ["O", 0.0079, 0.1697, 0.7181], ["Ti", 0.6812, 0.5554, 0.3887], ["N", 0.1063, 0.1406, 0.8134], ["Zr", 0.3565, 0.8496, 0.6357], ["O", 0.4935, 0.8223, 0.3823], ["Zr", 0.18, 0.3326, 0.8701], ["O", 0.3864, 0.3035, 0.4605], ["Zr", 0.6645, 0.0843, 0.6833], ["Ti", 0.3441, 0.3131, 0.6379], ["O", 0.864, 0.8594, 0.6206], ["N", 0.188, 0.8419, 0.678], ["N", 0.2012, 0.6673, 0.4769], ["O", 0.7504, 0.9274, 0.5506], ["Zr", 0.8095, 0.5699, 0.4986], ["Zr", 0.4493, 0.6338, 0.6871], ["H", 0.0913, 0.2385, 0.262], ["H", 0.5461, 0.9765, 0.2059], ["H", 0.2033, 0.7306, 0.293], ["H", 0.9733, 0.8536, 0.2921], ["H", 0.2314, 0.9214, 0.9129], ["H", 0.9646, 0.3558, 0.9174], ["H", 0.8866, 0.1781, 0.8629], ["H", 0.541, 0.8207, 0.8546]]}, "structure_after_r2scan": {"lattice_angstrom": [[11.424, 0.0, 0.0], [-5.712, 9.894, 0.0], [0.0, 0.0, 25.69]], "sites_fractional": [["W", 0.179, 0.7106, 0.0604], ["Se", 0.8458, 0.3782, 0.996], ["Se", 0.8467, 0.3777, 0.1254], ["W", 0.3468, 0.0443, 0.0608], ["Se", 0.0128, 0.7117, 0.9954], ["Se", 0.0133, 0.7109, 0.1259], ["W", 0.1813, 0.2118, 0.0615], ["Se", 0.8467, 0.8772, 0.9958], ["Se", 0.8468, 0.8782, 0.126], ["W", 0.3472, 0.546, 0.0616], ["Se", 0.016, 0.2107, 0.9959], ["Se", 0.0136, 0.2115, 0.1259], ["W", 0.5134, 0.8775, 0.0608], ["Se", 0.1811, 0.5448, 0.9957], ["Se", 0.1787, 0.5444, 0.1259], ["W", 0.514, 0.378, 0.0612], ["Se", 0.1796, 0.0448, 0.9965], ["Se", 0.1806, 0.0443, 0.1263], ["W", 0.6798, 0.7112, 0.061], ["Se", 0.3479, 0.3805, 0.9971], ["Se", 0.3477, 0.3788, 0.1266], ["W", 0.8477, 0.0445, 0.0607], ["Se", 0.5131, 0.7108, 0.9958], ["Se", 0.5141, 0.7125, 0.1264], ["W", 0.6793, 0.2111, 0.0605], ["Se", 0.3472, 0.8774, 0.9957], ["Se", 0.3448, 0.8761, 0.1252], ["W", 0.8467, 0.5453, 0.0608], ["Se", 0.5126, 0.2114, 0.9955], ["Se", 0.5132, 0.2105, 0.126], ["W", 0.0132, 0.8776, 0.0612], ["Se", 0.6796, 0.5447, 0.9958], ["Se", 0.6805, 0.5449, 0.1261], ["W", 0.0137, 0.3776, 0.0605], ["Se", 0.6804, 0.0445, 0.9956], ["Se", 0.681, 0.0451, 0.1252], ["Zr", 0.8588, 0.1191, 0.3231], ["Zr", 0.3317, 0.8791, 0.8223], ["O", 0.2645, 0.4113, 0.6932], ["O", 0.9877, 0.1824, 0.2651], ["O", 0.8341, 0.2652, 0.3575], ["N", 0.2924, 0.8731, 0.4197], ["N", 0.8095, 0.5053, 0.4194], ["O", 0.4453, 0.7788, 0.8387], ["O", 0.8168, 0.1731, 0.5277], ["O", 0.7329, 0.0467, 0.7511], ["O", 0.4649, 0.0361, 0.669], ["N", 0.7247, 0.5635, 0.7451], ["N", 0.9144, 0.0454, 0.3852], ["N", 0.665, 0.3897, 0.544], ["O", 0.606, 0.5694, 0.4505], ["Zr", 0.1954, 0.2645, 0.7457], ["N", 0.6803, 0.986, 0.4561], ["N", 0.2671, 0.6407, 0.6689], ["Ti", 0.5525, 0.4847, 0.7835], ["O", 0.156, 0.25, 0.6099], ["Zr", 0.2656, 0.1157, 0.84], ["O", 0.7269, 0.6545, 0.549], ["Zr", 0.4891, 0.2006, 0.5232], ["O", 0.8213, 0.8396, 0.4622], ["Ti", 0.9286, 0.8836, 0.3901], ["Zr", 0.7983, 0.3121, 0.57], ["Zr", 0.2003, 0.1789, 0.5328], ["O", 0.8508, 0.8478, 0.8129], ["N", 0.518, 0.8393, 0.5798], ["Zr", 0.5062, 0.9905, 0.4222], ["Zr", 0.9013, 0.8704, 0.5378], ["Zr", 0.1252, 0.6539, 0.7209], ["N", 0.0109, 0.3545, 0.8845], ["O", 0.683, 0.973, 0.3016], ["O", 0.5366, 0.1794, 0.4458], ["Zr", 0.6099, 0.5029, 0.5987], ["Zr", 0.9039, 0.0235, 0.7815], ["O", 0.946, 0.4764, 0.7344], ["Ti", 0.6775, 0.8531, 0.6195], ["Ti", 0.8033, 0.7052, 0.6789], ["N", 0.6421, 0.6854, 0.6577], ["Zr", 0.4856, 0.9167, 0.3027], ["O", 0.4757, 0.9714, 0.2313], ["O", 0.9418, 0.5924, 0.8506], ["N", 0.7932, 0.5554, 0.6452], ["O", 0.8261, 0.1041, 0.8391], ["Zr", 0.9902, 0.4658, 0.8227], ["N", 0.4572, 0.5761, 0.7664], ["O", 0.7973, 0.032, 0.6459], ["Ti", 0.3338, 0.5913, 0.8127], ["O", 0.6475, 0.553, 0.8402], ["O", 0.9764, 0.3354, 0.4483], ["O", 0.0174, 0.7492, 0.7582], ["O", 0.9832, 0.7512, 0.5143], ["O", 0.9549, 0.9145, 0.712], ["O", 0.292, 0.1257, 0.3628], ["Zr", 0.3858, 0.4738, 0.459], ["O", 0.0681, 0.5449, 0.3731], ["Ti", 0.1324, 0.9172, 0.7251], ["N", 0.3945, 0.2724, 0.5749], ["Ti", 0.4399, 0.2402, 0.3994], ["Zr", 0.2641, 0.6767, 0.3946], ["Zr", 0.6363, 0.7824, 0.4314], ["N", 0.2389, 0.9372, 0.8745], ["Zr", 0.0047, 0.0505, 0.6492], ["O", 0.7336, 0.7341, 0.3728], ["O", 0.4538, 0.9266, 0.4986], ["O", 0.6299, 0.2077, 0.7382], ["Zr", 0.1953, 0.4543, 0.6221], ["O", 0.0154, 0.3942, 0.5879], ["Zr", 0.7569, 0.4149, 0.7022], ["O", 0.2642, 0.8118, 0.5659], ["N", 0.2927, 0.999, 0.7716], ["Ti", 0.9128, 0.4165, 0.3983], ["N", 0.2699, 0.7849, 0.3202], ["O", 0.4857, 0.0518, 0.3486], ["O", 0.3181, 0.5262, 0.4013], ["Zr", 0.4216, 0.1554, 0.7183], ["Zr", 0.2065, 0.9268, 0.3588], ["O", 0.5284, 0.0475, 0.8295], ["Zr", 0.8444, 0.6702, 0.8112], ["N", 0.0101, 0.865, 0.3292], ["O", 0.2778, 0.0502, 0.5115], ["Ti", 0.6381, 0.9979, 0.5298], ["O", 0.3288, 0.5123, 0.8736], ["Zr", 0.0953, 0.4713, 0.5095], ["N", 0.535, 0.3958, 0.3641], ["O", 0.5175, 0.3369, 0.6754], ["O", 0.5965, 0.1299, 0.5627], ["Zr", 0.1885, 0.8473, 0.4899], ["O", 0.076, 0.0126, 0.5805], ["O", 0.4738, 0.6819, 0.4834], ["Zr", 0.8935, 0.1247, 0.4567], ["Ti", 0.6929, 0.1448, 0.8029], ["O", 0.0105, 0.0763, 0.4977], ["O", 0.2798, 0.2392, 0.8948], ["N", 0.2099, 0.6635, 0.7929], ["Ti", 0.3761, 0.7428, 0.5288], ["N", 0.4186, 0.4957, 0.6209], ["O", 0.2684, 0.5719, 0.56], ["O", 0.7615, 0.2715, 0.6493], ["O", 0.0775, 0.8938, 0.4252], ["O", 0.7946, 0.3208, 0.8182], ["O", 0.21, 0.3617, 0.5026], ["N", 0.2302, 0.1325, 0.6916], ["O", 0.1681, 0.4047, 0.7971], ["O", 0.5428, 0.8513, 0.6765], ["O", 0.4001, 0.2849, 0.782], ["O", 0.9179, 0.4767, 0.5192], ["O", 0.0074, 0.1644, 0.7182], ["Ti", 0.68, 0.545, 0.3893], ["N", 0.1028, 0.1353, 0.8138], ["Zr", 0.3527, 0.8408, 0.6355], ["O", 0.4912, 0.8156, 0.3833], ["Zr", 0.1717, 0.3248, 0.87], ["O", 0.3823, 0.2896, 0.4627], ["Zr", 0.6613, 0.076, 0.6831], ["Ti", 0.3416, 0.3045, 0.6378], ["O", 0.8636, 0.852, 0.6215], ["N", 0.1867, 0.8347, 0.679], ["N", 0.2037, 0.6583, 0.4771], ["O", 0.75, 0.9193, 0.5509], ["Zr", 0.8043, 0.5603, 0.4984], ["Zr", 0.4468, 0.6248, 0.6877], ["H", 0.0817, 0.2139, 0.2593], ["H", 0.5481, 0.0186, 0.2068], ["H", 0.2012, 0.7199, 0.2939], ["H", 0.98, 0.8603, 0.2916], ["H", 0.2108, 0.9102, 0.9121], ["H", 0.9554, 0.3504, 0.9162], ["H", 0.8867, 0.1813, 0.8619], ["H", 0.5353, 0.8166, 0.8526]]}, "definitions": "The barrier for holes is the channel's valence edge less the insulator's, and that for electrons is the insulator's conduction edge less the channel's. By our own rule, the glass's valence edge passes over one filled level for every 20 anions, which in oxides usually puts it 0.2 to 0.7 eV under the highest, and with nitrogen can put it further. Its conduction edge passes over up to as many empty levels that are spread over fewer than ten atoms.", "run_times": ["r²SCAN and HSE06 on the channel in our DFT code, 2 runs (3 to 12 atoms): 24 to 45 s each on 16 vCPUs (AMD EPYC, Intel Xeon).", "melt, quench and vibrations of the glass with PET-MAD, 6 runs (104 atoms): 1,508 to 2,267 s each on 4 vCPUs (AMD EPYC).", "r²SCAN relaxation of the glass in our DFT code, 6 runs (104 atoms): 190 to 417 s each on 16 vCPUs (AMD EPYC).", "levels of the glass in our DFT code, once with HSE06 and twice with dielectric-dependent PBE0, 6 runs (104 atoms): 248 to 750 s each on 16 vCPUs (AMD EPYC).", "melt and quench of the film with PET-MAD, 16 runs (132 atoms): 937 to 2,242 s each on 4 vCPUs (AMD EPYC, Intel Xeon).", "relaxation of the sheet on the film with PET-MAD and D3, 16 runs (168 atoms): 488 to 747 s each on 4 vCPUs (AMD EPYC).", "r²SCAN+rVV10 relaxation of the stack in our DFT code, 16 runs (168 atoms): 100 to 163 s each on 16 vCPUs (AMD EPYC)."]}